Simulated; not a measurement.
{"formula": "MnAgAu2", "space_group": "P4/mmm", "property": "magnetic moments under pressure", "method": {"name": "r²SCAN, from cells of slightly less and more volume with the shape and atoms relaxed, at 0 K", "program": "dft", "known_error": "In our tests of r²SCAN on three strongly magnetic metals, the net moment's fall with pressure was within 12% of the measured one in two of them, but three times too small in YFe₂, and in 29 crystals whose d ln m/d ln V was 1 or more, another meta-GGA found no magnetic order in half, and typically differed by a factor of two in the rest."}, "notes": ["The values leave out spin–orbit coupling.", "The remaining notes are on the crystal's structure and ground state.", "r²SCAN can give a metal moments that are too large, or that the real one lacks, and can choose the wrong order."], "structure": {"cell": {"a": 3.217, "c": 6.575}, "sites": [["Mn", "1a", 0, 0, 0], ["Ag", "1b", 0, 0, 0.5], ["Au", "2h", 0.5, 0.5, 0.2344]], "relaxed_in": "r²SCAN", "starting_structure": "a calculated one from the Alexandria database"}, "values": {"log_moment_slope_with_log_volume": 0.25, "hydrostatic_bulk_modulus_GPa": 119}, "ground_state": {"method": "r²SCAN", "program": "dft", "energy_above_hull_meV_per_atom": 27, "magnetic_order": "ferromagnetic"}, "notes_on_the_results": {"notes": ["With 2% less and more volume (steps of 0.02 in ln V), and the shape and atoms relaxed, in the same magnetic order, the pressure changes by +2.52 and −2.25 GPa, which is a bulk modulus of 119 GPa. Each 1% of volume changes a by 0.30% and c by 0.40%.", "The integral of the spin density's size, which is 1.17 μB per atom, changes by −0.50% when squeezed and by +0.49% when stretched, so d ln m/d ln V is 0.25. The net moment changes by −0.026 and +0.025 μB per formula unit."]}, "run_times": {"this_property": ["r²SCAN relaxation in a fixed cell, 7 runs (4 atoms, 3,072 k-points, spin-polarised): from 13 s (1 step) to 36 s (3 steps) on 16 vCPUs (Intel Xeon), summing to 2.3 min."]}}